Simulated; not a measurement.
{"formula": "NbVPd6", "space_group": "P4/mmm", "property": "relaxed structure and formation energy", "method": {"name": "r²SCAN", "program": "dft", "known_error": "On magnetic metals in our tests, it missed measured formation enthalpies by 0.08 eV per atom and volumes by 2% on average. Its competing phases and elements may have used any of our builds. Put on one zero, their energies agreed within 0.13 meV per atom in nine of ten, but about one magnetic run in fifty ended in another state."}, "notes": ["A learned potential took the relaxation's first steps, and DFT finished it. No distortion of lower symmetry was looked for, except any that an order of spins or orbitals brings, so the crystal may be unstable against one.", "The hull is built from a list of measured and predicted phases of these elements, in the same method. Most of those were relaxed by a learned potential and then loosely by DFT, which in a few left the potential's cell as it was.", "In our tests the cohesive energies of 22 transition metals missed by 0.4 eV per atom on average, and a compound carries its elements' errors in proportion.", "The states at the Fermi level are averaged over about 0.1 eV.", "A label such as Pd1 counts that element's sites, in the structure's order.", "The formation energy is relative to bcc Nb, bcc V and fcc Pd (ferromagnetic in r²SCAN, unlike the real metal; the moments lower that metal by about 10 meV per Pd atom).", "Our list of phases has no other structure of this formula, so none was compared.", "r²SCAN can give a metal moments that are too large, or that the real one lacks, and can choose the wrong order."], "values": {"formation_energy_eV_per_atom": -0.353, "energy_above_hull_meV_per_atom": 9, "cohesive_energy_eV_per_atom": 4.82, "band_gap_eV": 0.0, "states_at_fermi_level_per_eV_per_atom": 0.36, "unenhanced_sommerfeld_coefficient_mJ_per_K2_per_mol_of_atoms": 0.85, "density_g_per_cm3": 10.77, "volume_Å3_per_atom": 15.08, "magnetic_order": "antiferromagnetic", "kind_of_order_is_decided_in_this_method": true, "net_moment_μB_per_formula_unit": 0.0, "dimensions_of_bonding": 3, "is_polar": false, "nearest_neighbours_Å": {"Nb–Pd": 2.75, "Pd–Pd": 2.76, "V–Pd": 2.78}, "neighbours": {"Nb": "12 Pd (8 at 2.75 and 4 at 2.79 Å) [cuboctahedron]", "V": "12 Pd (8 at 2.78 and 4 at 2.79 Å) [cuboctahedron]", "Pd1": "8 Pd at 2.77 Å, 2 Nb at 2.79 Å and 2 V at 2.79 Å [cuboctahedron]", "Pd2": "2 Nb at 2.75 Å, 8 Pd (2 at 2.76, 4 at 2.77 and 2 at 2.81 Å) and 2 V at 2.78 Å [cuboctahedron]"}, "shortest_distances_of_other_pairs_Å": {"Nb–Nb": 3.89, "V–V": 3.89, "Nb–V": 3.94}, "lowest_mixture_of_other_formulas": [{"formula": "NbPd5", "space_group": "Cmmm", "share_of_atoms": 0.375, "formation_energy_eV_per_atom": -0.357, "structure_is_from": "Alexandria"}, {"formula": "VPd2", "space_group": "Immm", "share_of_atoms": 0.375, "formation_energy_eV_per_atom": -0.314, "structure_is_from": "the Materials Project"}, {"formula": "NbPd3", "space_group": "Pmmn", "share_of_atoms": 0.25, "formation_energy_eV_per_atom": -0.442, "structure_is_from": "the Materials Project"}], "energy_above_that_mixture_meV_per_atom": 9}, "structure": {"cell": {"a": 5.572, "c": 3.886}, "sites": [["Nb", "1a", 0, 0, 0], ["V", "1c", 0.5, 0.5, 0], ["Pd", "2f", 0, 0.5, 0], ["Pd", "4k", 0.2475, 0.2475, 0.5]], "relaxed_in": "r²SCAN", "before_relaxation": {"source": "a calculated one from the Alexandria database", "space_group": "P4/mmm", "cell": {"a": 5.59, "c": 3.938}, "sites": [["Nb", "1a", 0, 0, 0], ["V", "1c", 0.5, 0.5, 0], ["Pd", "2f", 0, 0.5, 0], ["Pd", "4k", 0.2498, 0.2498, 0.5]]}}, "run_times": {"relaxation_and_ground_state": ["The learned potential PET-OMat, first guess at the structure, which DFT may not use (8 atoms): 12 s on 4 vCPUs (AMD EPYC).", "r²SCAN single point, 9 runs: from 10 s (8 atoms, 300 k-points, light settings) to 47 s (8 atoms, 784 k-points, spin-polarised) on 4 vCPUs (AMD EPYC), summing to 3.6 min.", "r²SCAN single point, 5 runs (spin-polarised): from 16 s (16 atoms, 192 k-points, light settings) to 74 s (32 atoms, 256 k-points) on 16 vCPUs (AMD EPYC), summing to 2.8 min.", "r²SCAN relaxation, 4 runs (spin-polarised): from 12 s (8 atoms, 300 k-points, 5 steps) to 37 s (32 atoms, 75 k-points, 5 steps) on 16 vCPUs (AMD EPYC), summing to 98 s.", "r²SCAN single point with band energies (32 atoms, 256 k-points, bands at 61 k-points, spin-polarised): 1.9 min on 16 vCPUs (AMD EPYC).", "Together these used 1.9 vCPU-hours."]}}